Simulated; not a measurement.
{"formula": "TlPm(SO4)2", "space_group": "C2/m", "property": "band gap", "method": {"name": "HSE06, without phonons or spin–orbit coupling, but for the values that name the coupling", "program": "Our DFT code (and our DFT code for the ground state's spin–orbit coupling)", "known_error": "In our tests on 56 compounds of Tl, Pb or Bi, HSE06 without spin–orbit coupling missed the measured gap by 0.5 eV on average, and was usually too wide."}, "notes": ["Real 4f levels can lie within the gap, and absorb light below it.", "In our tests on 16 gaps under 4 eV, HSE06 with the coupling was 0.2 eV narrower than measured on average, and it can be 1 eV narrower in an ionic crystal.", "Coordinates of k are in the reciprocal axes of the conventional cell.", "The remaining notes are on the crystal's structure and ground state.", "Pm is calculated as trivalent, with its 4f electrons held in the core, so their moment and levels are left out. Its PAW file is pslibrary's, regenerated with an added f projector that was set by agreement with VASP."], "values": {"band_gap_eV": 6.67, "gap_type": "indirect", "valence_top_at": "zone-boundary point k = (0.5, 0.5, −0.5)", "conduction_bottom_at": "zone-boundary point k = (0, 0, 0.5)", "least_direct_gap_eV": 6.75, "least_direct_gap_at": "zone-boundary point k = (0, 0, 0.5)", "band_gap_with_spin_orbit_eV": 6.32, "least_direct_gap_with_spin_orbit_eV": 6.4}, "structure": {"cell": {"a": 8.91, "b": 5.58, "c": 8.491, "beta": 92.78}, "sites": [["Tl", "2a", 0, 0, 0], ["Pm", "2c", 0, 0, 0.5], ["S", "4i", 0.3681, 0, 0.7229], ["O", "4i", 0.2462, 0, 0.5967], ["O", "4i", 0.3113, 0, 0.8797], ["O", "8j", 0.0372, 0.2839, 0.3021]], "relaxed_in": "r²SCAN", "starting_structure": "a calculated one, made by putting other elements into a structure from the Materials Project or the Crystallography Open Database and relaxing it with the learned potential PET-OMat"}, "ground_state": {"method": "r²SCAN", "program": "Our DFT code, and our DFT code for spin–orbit coupling", "energy_above_hull_meV_per_atom": 24, "band_gap_eV": 5.72, "band_gap_with_spin_orbit_eV": 5.37, "magnetic_order_without_4f_moments": "none"}, "notes_on_the_results": {"notes": ["The gap with spin–orbit coupling is HSE06's, less the 0.35 eV that the coupling takes from the gap in r²SCAN on this structure. That is only an estimate. The least direct gap with it is estimated in the same way. HSE06 itself wasn't run with the coupling, which the build that ran it can't add with 4f electrons in the core.", "The remaining notes are on the crystal's structure and ground state.", "The earlier builds can't add it with PAW files that hold 4f electrons in the core. The two runs' gaps are 5.38 eV with the coupling and 5.73 eV without it, and the gap that is given adds that change to the ground state's own."]}, "run_times": {"this_property": ["Our DFT code, HSE06 single point with band energies (12 atoms, 30 k-points, bands at 6 k-points): 40 s on 16 vCPUs (AMD EPYC)."]}}